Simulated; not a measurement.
{"formula": "Ba(N3)2", "space_group": "P2_1/m", "property": "relaxed structure and ground state", "method": {"name": "HSEsol", "program": "dft", "in_general": "The crystal is relaxed with density functional theory in a plane-wave PAW code, using HSEsol, a hybrid of PBEsol with a quarter of exact exchange at short range, with spin. DFT starts from a learned potential's guess (PET-MAD or PET-OMat) where that lies near the starting structure, and from the starting structure too where the guess goes far. A few collinear magnetic orders are tried wherever a moment survives, and the relaxation keeps the starting symmetry unless such an order lowers it. All this is at 0 K, for perfectly ordered crystals, without zero-point energy, spin–orbit coupling, a Hubbard U or long-range dispersion forces. Here r²SCAN relaxes each crystal first and searches its magnetic orders. HSEsol then relaxes it again on a coarser k-mesh, and its energy is corrected to the usual mesh by the change that r²SCAN shows between the two. In HSE06, where we tested it, that leaves an error of about 2 meV per atom in an insulator, and up to 20 in a metal. Where both functionals give a crystal no moments and a gap of over 0.15 eV, and r²SCAN shows that the coarser mesh displaces its structure, that is corrected in the same way.", "caveats": ["HSEsol keeps HSE06's screening length, which HSE06's authors chose partly by its agreement with 13 solids' measured band gaps, and this crystal may have been among them."]}, "structure": {"cell": {"a": 5.41, "b": 4.334, "c": 9.523, "beta": 99.27}, "sites": [["Ba", "2e", 0.1714, 0.25, 0.2169], ["N", "2e", 0.1388, 0.25, 0.9034], ["N", "2e", 0.3504, 0.25, 0.8913], ["N", "2e", 0.5603, 0.25, 0.8818], ["N", "2e", 0.7087, 0.25, 0.3343], ["N", "2e", 0.7429, 0.25, 0.458], ["N", "2e", 0.7767, 0.25, 0.582]], "relaxed_in": "HSEsol", "starting_structure": "a measured one from the Crystallography Open Database", "before_relaxation": {"space_group": "P2_1/m", "cell": {"a": 5.448, "b": 4.399, "c": 9.613, "beta": 99.64}, "sites": [["Ba", "2e", 0.1712, 0.25, 0.2179], ["N", "2e", 0.1389, 0.25, 0.9044], ["N", "2e", 0.3509, 0.25, 0.8921], ["N", "2e", 0.562, 0.25, 0.8822], ["N", "2e", 0.7114, 0.25, 0.3358], ["N", "2e", 0.7412, 0.25, 0.4589], ["N", "2e", 0.7743, 0.25, 0.5831]]}}, "values": {"volume_Å3_per_atom": 15.74, "density_g_per_cm3": 3.34, "formation_energy_eV_per_atom": -0.19, "band_gap_eV": 5.09, "least_direct_gap_eV": 5.09, "magnetic_order": "none"}, "measured": ["Measured at an unlisted temperature: a = 5.448 Å, b = 4.399 Å, c = 9.613 Å and β = 99.64° (Reckeweg and Simon, Zeitschrift für Naturforschung B 58, 1097, 2003; COD 7222769). The relaxed volume is 3.0% smaller. In the measured cell, the relaxed fractional coordinates put every atom within 0.02 Å of its measured place."], "notes_on_the_results": {"notes": ["Relaxed Ba(N₃)₂: space group P2_1/m, 14 atoms in the primitive cell, 15.74 Å³ per atom, 3.34 g/cm³", "Neighbours: Ba has 9 N at 2.85 to 2.96 Å [1 more N at 3.39 Å]. N1 has 1 N at 1.17 Å and 3 Ba (2 at 2.86 and 1 at 2.96 Å). N2 and N5 have 2 N at 1.15 to 1.17 Å (179 to 180° apart). N3, N4 and N6 have 1 N at 1.15 to 1.17 Å and 2 Ba at 2.85 to 2.94 Å.", "Formation energy: −0.190 eV per atom, from bcc Ba (space group Im-3m) and N₂ molecules.", "Magnetism: no moments.", "r²SCAN had relaxed the crystal to 16.25 Å³ per atom.", "Band gap (HSEsol): 5.09 eV, direct, at Γ. On this structure r²SCAN's gap is 4.32 eV, and direct."]}, "run_times": {"this_calculation": ["r²SCAN single point, 4 runs (14 atoms): from 4 s (18 k-points) to 28 s (48 k-points, spin-polarised) on 4 vCPUs, summing to 58 s.", "r²SCAN relaxation (14 atoms, 48 k-points, 8 steps): 21 s on 16 vCPUs (AMD EPYC).", "HSEsol relaxation (14 atoms, 18 k-points, 6 steps): 1.9 min on 16 vCPUs (AMD EPYC).", "r²SCAN single point with band energies (14 atoms, 48 k-points, bands at 102 k-points): 9 s on 16 vCPUs (Intel Xeon).", "r²SCAN single point with band energies (14 atoms, 48 k-points, bands at 5 k-points): 7 s on 4 vCPUs (Intel Xeon).", "HSEsol single point with band energies (14 atoms, 24 k-points, bands at 2 k-points): 26 s on 16 vCPUs (AMD EPYC).", "Together these used 50 vCPU-minutes."]}}